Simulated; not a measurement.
{"formula": "Ag2MgSiTe4", "space_group": "I-42m", "property": "point defect", "of": {"defect": "Mg on Si's site"}, "method": {"name": "HSE06 supercell at one k-point, with the atoms held where r²SCAN+rVV10 left them after a search in PBEsol, and corrected for its size", "program": "VASP 6.6.1, with our DFT code for the band gap and the permittivities, and pydefect 0.10.1 for the correction"}, "notes": ["Charges from +2 to −2 were calculated, in a supercell of 48 atoms whose images lie 11.7 Å apart. There, at one mean-value k-point, away from Γ, VASP relaxed 16 defect structures with PBEsol, and then, with r²SCAN+rVV10, the best at each charge that the defect held. A relaxation stops, often at its first step in the second functional, once it is predicted to gain under 4 meV more in the first or 8 meV in the second, and that gain is counted. One that runs out of steps may have up to 50 meV left. The size correction (after Kumagai and Oba) uses a static permittivity of 9.8 to 9.9 by axis.", "This Mg has no valence electron left to give once the defect's charge is −2, so at 0 the further holes are on the host's atoms. Only the nearest neighbours are listed, so longer bonds may be left out.", "The remaining notes are on the crystal's structure and ground state.", "r²SCAN+rVV10 puts Cu's and Ag's filled d levels too high, so such a compound's gap is typically 0.6 to 1.1 eV too narrow, and can close.", "With spin–orbit coupling a gap in r²SCAN+rVV10 is usually too narrow, so it needn't be nearer the real one than the gap without."], "caution": "Some of these results are doubtful; see the notes after them.", "values": {"host_band_gap_eV": 1.42, "stable_charges": [0, -1, -2], "transition_levels": [{"charges": "0/-1", "above_valence_band_eV": null, "below_conduction_band_eV": null}, {"charges": "-1/-2", "above_valence_band_eV": null, "below_conduction_band_eV": null}]}, "structure": {"cell": {"a": 6.27, "c": 12.535}, "sites": [["Ag", "4d", 0, 0.5, 0.25], ["Mg", "2a", 0, 0, 0], ["Si", "2b", 0, 0, 0.5], ["Te", "8i", 0.2297, 0.2297, 0.3799]], "relaxed_in": "r²SCAN+rVV10", "starting_structure": "a calculated one, made by putting other elements into a structure from the Materials Project or the Crystallography Open Database and relaxing it with the learned potential PET-OMat"}, "ground_state": {"method": "r²SCAN+rVV10", "program": "our DFT code", "energy_above_hull_meV_per_atom": 30, "magnetic_order": "none"}, "notes_on_the_results": {"notes": ["VASP then ran HSE06 on four of the defect's structures and on the perfect cell, with the atoms held. Those are the states that were stable in r²SCAN or might become so, and the hybrid hasn't tested any other charge. The valence-band top is the perfect cell's highest level, moved by r²SCAN's step from its k-point to the true top, and the gap of 1.4 eV is HSE06's by our DFT code. These values leave out spin–orbit coupling, which narrows the ground state's gap by 0.18 eV.", "A carrier is widely spread in the hybrid. In so small a cell its exchange with itself and the size correction then make its level too deep, so that isn't settled. In our tests such acceptors came out 0.15 to 0.35 eV deeper than measured.", "As the Fermi level rises through the gap, the defect's charge goes from 0 to −1, then −2. (0/−1) isn't settled, and came out 0.26 eV above the valence-band top and 1.17 eV below the conduction-band bottom. (−1/−2) isn't settled, and came out 0.64 eV above the valence-band top and 0.79 eV below the conduction-band bottom. No positive state was found to be stable in the gap (though +1 misses by under 0.01 eV).", "Counting from the valence-band top, the study from r²SCAN+rVV10's energies, in the same gap, has (0/−1) at 0.18 eV; (−1/−2) at 0.51 eV.", "At a charge of −2, it has 4 Te at 2.73 Å, where Si had 4 Te at 2.53 Å. At a charge of −1, with one unpaired electron and 38% of the atoms' spin on four Te, it has 4 Te at 2.74 Å, where Si had 4 Te at 2.53 Å. At a charge of 0, it has 4 Te at 2.73 to 2.76 Å, where Si had 4 Te at 2.53 Å.", "At a charge of 0 and −1 a carrier has a wide orbital, which in so small a cell gains up to 0.09 eV too much by exchange with itself, so it may be bound that much less.", "In r²SCAN another spin lay about as low at a charge of 0. The hybrid wasn't run with that spin, so such a charge may be more stable than it seems here."], "on_the_method": {"known_error": "This sort of defect wasn't checked systematically, but donors' levels deeper than 0.1 eV were 0.3 eV from measured ones on average, and anion vacancies' 0.5 eV."}}, "run_times": {"this_property": ["Our DFT code, r²SCAN single point, 2 runs (8 atoms): 10 s (36 k-points) and 12 s (147 k-points) on 4 vCPUs (AMD EPYC).", "Our DFT code, r²SCAN single point with band energies, 2 runs (8 atoms, 36 k-points): 12 s (bands at 17 k-points) and 16 s (bands at 39 k-points) on 4 vCPUs (AMD EPYC).", "Our DFT code, HSE06 single point with band energies (8 atoms, 75 k-points, bands at 3 k-points): 78 s on 16 vCPUs (AMD EPYC).", "Our DFT code, r²SCAN single point with band energies (8 atoms, 75 k-points, bands at 4 k-points): 12 s on 4 vCPUs (Intel Xeon Platinum 8488C).", "Our DFT code, r²SCAN DFPT Γ-point phonons, permittivity and Born charges with their ground state (8 atoms, 5×5×5 k-mesh, 7×7×7 k-mesh for the density and further k-points of its own for the field's response): 4.6 min on 4 vCPUs (Intel Xeon 6975P-C).", "pydefect, finite-size charge corrections, 21 runs: 2 to 3 s each on 4 vCPUs, summing to 52 s.", "Its runs, timed or not, include those on the perfect crystal, and the semilocal search for the defect's structures."]}}